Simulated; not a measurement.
{"formula": "MgGeIrO6", "space_group": "P-31c", "property": "orbital make-up of the electronic states", "method": {"name": "r²SCAN, with Löwdin's projections of the states", "program": "our DFT code", "known_error": "In our tests on 61 crystals, our DFT code and VASP agreed within 0.05 eV on a centre and 1 point on a share nine times in ten, but another choice of orbitals often changes a share by 10 to 60% of itself, and typically moves a centre by 0.1 eV, or by 0.3 for an early metal's d and 0.7 for a metal's p."}, "notes": ["Our DFT code projects the states on free atoms' orbitals, made orthogonal by Löwdin's method, and our own script averages over energy, so counts and shares are approximate.", "A shell's centre is the mean energy of the middle 80% of its filled states, over all its element's atoms, and its marks are the means around their 10% and 90% points. Its count includes its share of the bonds, so a formally empty shell has one too.", "What a shell has below the lowest energy that is counted, as in the 2s bands of N, O and F, is left out, so its count can be short.", "Energies are from the valence-band top, and states are counted down to −12 eV, or −17 for Ge 4s. A shell may have gaps between its marks, so its centre is a mean and needn't be a level. Weight in a distant band can pull a mark far out, and the centre too.", "The shares of the highest filled and the lowest empty state are means over any states that are degenerate with them. Those within 0.3 eV can differ, since a flatter band nearby can outweigh that state.", "The rest of the states lies in shells that aren't named, such as most elements' outer s, or in no orbital, as between the atoms. Most metals' empty p shells aren't projected on, so their neighbours' counts and shares take in part of that weight.", "These states are calculated without spin–orbit coupling, which would split Ir 5d.", "The remaining notes are on the crystal's structure and ground state.", "The magnetic orders were compared without spin–orbit coupling, which is strong on Ir, and can change which is lowest.", "r²SCAN can choose the wrong magnetic order, or give one to a crystal that really has none."], "caution": "The crystal's structure or ground state is in some doubt; see the notes after the results.", "structure": {"cell": {"a": 4.978, "c": 8.902}, "sites": [["Mg", "2b", 0, 0, 0], ["Ge", "2c", "1/3", "2/3", 0.25], ["Ir", "2d", "2/3", "1/3", 0.25], ["O", "12i", 0.0056, 0.3561, 0.1352]], "relaxed_in": "r²SCAN", "starting_structure": "a calculated one from the Alexandria database"}, "values": {"filled_shells": {"Ge 4s": {"electrons_per_atom": 0.6, "centre_eV": -7.73, "lower_mark_eV": -8.6, "upper_mark_eV": -3.6}, "Ge 4p": {"electrons_per_atom": 0.9, "centre_eV": -5.3, "lower_mark_eV": -7.1, "upper_mark_eV": -2.5}, "Ir 5d": {"electrons_per_atom": 6.1, "centre_eV": -4.77, "lower_mark_eV": -7.3, "upper_mark_eV": -0.5}, "O 2p": {"electrons_per_atom": 4.9, "centre_eV": -3.38, "lower_mark_eV": -6.8, "upper_mark_eV": -1.0}}, "shares_within_0.3_eV_of_the_valence_band_top_percent": {"O 2p": 67, "Ir 5d": 31, "Ge 4p": 1, "the rest": 2}, "shares_within_0.3_eV_of_the_conduction_band_bottom_percent": {"Ir 5d": 49, "O 2p": 46, "Ge 4s": 1, "Ge 4p": 1, "the rest": 3}, "shares_of_the_highest_filled_state_percent": {"O 2p": 66, "Ir 5d": 32, "the rest": 1}, "shares_of_the_lowest_empty_state_percent": {"Ir 5d": 52, "O 2p": 41, "Ge 4s": 3, "Ge 4p": 1, "the rest": 3}}, "ground_state": {"method": "r²SCAN", "program": "our DFT code", "energy_above_hull_meV_per_atom": 70, "magnetic_order": "antiferromagnetic", "kind_of_order_is_decided_in_this_method": false}, "notes_on_the_results": {"notes": ["The remaining notes are on the crystal's structure and ground state.", "The magnetic order is undecided, since the states that were compared may fill their orbitals differently.", "Without a U, the gap in r²SCAN of a compound with moments on an open d shell can be several times too narrow."]}, "run_times": {"this_property": ["Our DFT code, r²SCAN single point with density of states (36 atoms, 96 k-points, 539-point k-mesh for the density of states, spin-polarised): 1.9 min on 16 vCPUs (AMD EPYC)."]}}